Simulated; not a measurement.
{"series": "The hops that limit the travel of guests with a vacancy of Zr in rock-salt ZrN", "what_changes": "the guest", "about": "These values are gathered from the members' own records, and the series may have further members that aren't given here. A pair of members is compared in the methods that have both. The methods disagree on it if two put it in opposite orders, each by more than any stated margin, and it's otherwise too close to tell if one is within that margin. Signs are counted likewise. A percentage is null where the mean size is within the margin. Agreement between methods doesn't show that they're right.", "quantities": [{"quantity": "the migration volume, in Å³", "methods_and_checks": ["Plane-wave PAW DFT, from supercells' stresses, with each method on its own lattice. This kind missed its check against measurements. The main methods missed five measured migration volumes, all small and four of them in metals, by 93% of their mean size on average, and one in its sign. PBEsol came within 15% on average of ten activation volumes of diffusion in Cu, Ag, Au and Al, but those are mostly the vacancy's formation. Five interstitials' anisotropies at rest in bcc metals came within 4% on average, though four were measured only as one range. No compound or saddle's anisotropy was checked. The k-mesh suits the barrier and the migration volume, in which its error mostly cancels, but is coarse for each state's own relaxation volume and dipole. "], "members": [{"member": "Ag on a site of Zr paired with a vacancy of Zr", "note": "The atom that moves most is Zr.", "PBEsol": 6.8, "r²SCAN": 6.8, "RPBE": 7.4}, {"member": "Cu on a site of Zr paired with a vacancy of Zr", "note": "The atom that moves most is Cu.", "PBEsol": 2.1, "r²SCAN": 2.3, "RPBE": 2.7}, {"member": "Ge on a site of Zr paired with a vacancy of Zr", "note": "The atom that moves most is Zr.", "PBEsol": 7.1, "r²SCAN": 7.0, "RPBE": 7.6}, {"member": "In on a site of Zr paired with a vacancy of Zr", "note": "The atom that moves most is Zr.", "PBEsol": 7.6, "r²SCAN": 8.0, "RPBE": 8.9}, {"member": "Nb on a site of Zr paired with a vacancy of Zr", "note": "The atom that moves most is Nb.", "PBEsol": 7.7, "r²SCAN": 7.9, "RPBE": 8.7}, {"member": "Ni on a site of Zr paired with a vacancy of Zr", "note": "The atom that moves most is Ni.", "PBEsol": 5.0, "r²SCAN": 5.0, "RPBE": 5.6}, {"member": "Pd on a site of Zr paired with a vacancy of Zr", "note": "The atom that moves most is Zr.", "PBEsol": 4.0, "r²SCAN": 3.9, "RPBE": 4.4}, {"member": "Pt on a site of Zr paired with a vacancy of Zr", "note": "The atom that moves most is Pt.", "PBEsol": 3.5, "r²SCAN": 3.7, "RPBE": 4.1}, {"member": "Sn on a site of Zr paired with a vacancy of Zr", "note": "The atom that moves most is Zr.", "PBEsol": 10.2, "r²SCAN": 11.3, "RPBE": 11.1}, {"member": "Ta on a site of Zr paired with a vacancy of Zr", "note": "The atom that moves most is Ta.", "PBEsol": 8.7, "r²SCAN": 9.2, "RPBE": 10.0}], "agreement": {"margin": 0.7, "all methods": {"on_each_member's_sign": {"agree": 10, "disagree": 0}, "on_each_pair's_order": {"agree": 40, "disagree": 0, "too_close_to_tell": 5}}, "r²SCAN against PBEsol": {"on_each_member's_sign": {"agree": 10, "disagree": 0}, "on_each_pair's_order": {"agree": 40, "disagree": 0, "too_close_to_tell": 5}, "mean_difference": 0.24, "mean_absolute_difference_as_percent_of_the_mean_size": 4.5, "mean_absolute_difference_in_changes_between_members_as_percent_of_their_mean_size": 13.0}, "RPBE against PBEsol": {"on_each_member's_sign": {"agree": 10, "disagree": 0}, "on_each_pair's_order": {"agree": 40, "disagree": 0, "too_close_to_tell": 5}, "mean_difference": 0.78, "mean_absolute_difference_as_percent_of_the_mean_size": 12.4, "mean_absolute_difference_in_changes_between_members_as_percent_of_their_mean_size": 12.2}}}]}